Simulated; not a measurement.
{"material": "Hg₀.₃₁₂₅Cd₀.₃₁₂₅Mg₀.₃₇₅Se/GaSb on GaSb(110)", "family": "junctions between semiconductors of different families", "design": {"substrate": "GaSb", "face": "110", "first": "Hg0.3125Cd0.3125Mg0.375Se", "second": "GaSb"}, "junction": "Hg₀.₃₁₂₅Cd₀.₃₁₂₅Mg₀.₃₇₅Se/GaSb on GaSb(110)", "substrate": "GaSb", "face": "110", "method": "VASP. Each layer is strained to the substrate's lattice and relaxed in r²SCAN+rVV10. Its band edges are HSE06's, plus the shift that spin–orbit coupling gives the valence edge in r²SCAN. A superlattice of the two, relaxed in r²SCAN, lines them up. An alloy's conduction edge is the centre of its lowest unfolded valley. Its valence edge comes from the centre of its cell's three top levels, split again by the standard three-band formula, with its parents' calculated splitting under this strain and the cell's own strength of spin–orbit coupling.", "check_against_measurements": {"summary": "Against 14 measured junctions between families, the barrier for holes missed by 0.38 eV on average and by up to 0.75. Ten have germanium or its tin alloy as one side, six of them from one laboratory, and all ten steps came out too large in size. Only two join a III–V to a II–VI, and both came out about 0.2 eV too small. The other two, with silicon and copper chloride, came out 0.6 eV too small, and silicon-rich layers were left out of these rules after that was seen. Ten were measured on (001), where the offset depends on the interface's make-up, and all were calculated on (110). Barriers for electrons missed by 0.34 on average, their changes were no better than predicting none, and the gaps weren't scored.", "properties": {"barrier for holes": {"bar": "missed, with values 0.38 eV off on average against a bar of 0.34, though its error in a change is 0.17 where predicting no change has 0.49", "least_change_taken_as_resolved": "0.65 eV"}}, "failed": {"barrier for electrons": "an error in a change of 0.34 eV, against a bar of 0.17 and 0.33 for predicting no change"}}, "limits": "The atoms are at rest and the interfaces abrupt. Each layer is taken as coherent and uniform, whether or not it could be grown so. This method's gaps are mostly too small, by up to about 0.3 eV in cubic III–V compounds, 0.5 in cubic II–VI ones and 0.9 in ZnO, so it can close a narrow gap that is really open. Real interfaces between families mix and dope each other, which is left out. Against the centre of the top levels in cells of 256 atoms, in r²SCAN without spin–orbit coupling, an alloy's valence edge was mostly within 0.04 eV, but up to 0.12 too low in alloys of very unlike anions, whose highest, partly localised level lay up to 0.18 above it. The small cell also mixes the valleys, so the conduction edge can lie 0.3 eV above the cell's lowest level, and is then uncertain by about 0.1.", "definition": "A barrier is the step in energy that a carrier meets in passing from the first layer into the second, as the mean of the superlattice's two interfaces. For electrons it is the second layer's conduction edge less the first's, and for holes the first layer's valence edge less the second's.", "barriers_eV": {"HSE06": {"electrons": 0.545, "holes": -1.23}, "HSE06 with spin–orbit coupling": {"electrons": 0.545, "holes": -1.378}}, "alignment_as_calculated": "of type II, with electrons in the first layer and holes in the second, whose edges lie 0.05 eV apart (within the method's error of touching), though its smaller barrier is near enough to zero for the method's error to change the type", "first_layer": {"material": "Hg0.3125Cd0.3125Mg0.375Se", "cell": "one special quasirandom structure of 32 atoms", "unstrained_a_by_Vegards_law_A": 6.062, "mean_strain_in_plane_percent": 0.78, "strain_along_growth_axis_percent": -0.97, "mean_tensile_stress_in_plane_GPa": 0.6, "mean_bond_lengths_A": {"Cd–Se": 2.654, "Hg–Se": 2.675, "Mg–Se": 2.576}, "band_gap_eV": {"HSE06": 1.5, "HSE06 with spin–orbit coupling": 1.426}, "HSE06_valleys_above_conduction_edge_eV": {"Γ": [0.0], "L": [1.5, 1.49, 1.68, 1.73], "X": [2.35, 2.35, 2.34], "Δ": [2.45, 2.45, 2.41]}, "splitting_of_top_two_valence_bands_from_its_parents_under_this_strain_eV": 0.049, "small_cells_own_highest_level_above_the_valence_edge_eV": 0.019, "structure_before_relaxing": {"cell_A": [[8.639, 0.0, 0.0], [0.0, 12.218, 0.0], [0.0, 0.0, 8.533]], "symbols": ["Cd", "Se", "Mg", "Se", "Mg", "Se", "Cd", "Se", "Hg", "Se", "Mg", "Se", "Mg", "Se", "Hg", "Se", "Cd", "Se", "Mg", "Se", "Cd", "Se", "Hg", "Se", "Hg", "Se", "Mg", "Se", "Hg", "Se", "Cd", "Se"], "positions_A": [[0.0, 0.0, 1.067], [0.0, 1.527, 3.2], [2.16, 3.054, 3.2], [2.16, 4.582, 1.067], [0.0, 0.0, 5.333], [0.0, 1.527, 7.467], [2.16, 3.054, 7.467], [2.16, 4.582, 5.333], [0.0, 6.109, 1.067], [0.0, 7.636, 3.2], [2.16, 9.164, 3.2], [2.16, 10.691, 1.067], [0.0, 6.109, 5.333], [0.0, 7.636, 7.467], [2.16, 9.164, 7.467], [2.16, 10.691, 5.333], [4.32, 0.0, 1.067], [4.32, 1.527, 3.2], [6.48, 3.054, 3.2], [6.48, 4.582, 1.067], [4.32, 0.0, 5.333], [4.32, 1.527, 7.467], [6.48, 3.054, 7.467], [6.48, 4.582, 5.333], [4.32, 6.109, 1.067], [4.32, 7.636, 3.2], [6.48, 9.164, 3.2], [6.48, 10.691, 1.067], [4.32, 6.109, 5.333], [4.32, 7.636, 7.467], [6.48, 9.164, 7.467], [6.48, 10.691, 5.333]]}, "structure_after_relaxing": {"cell_A": [[8.639, 0.0, 0.0], [0.0, 12.218, 0.0], [0.0, 0.0, 8.49]], "symbols": ["Cd", "Se", "Mg", "Se", "Mg", "Se", "Cd", "Se", "Hg", "Se", "Mg", "Se", "Mg", "Se", "Hg", "Se", "Cd", "Se", "Mg", "Se", "Cd", "Se", "Hg", "Se", "Hg", "Se", "Mg", "Se", "Hg", "Se", "Cd", "Se"], "positions_A": [[-0.006, 0.007, 1.104], [0.001, 1.582, 3.247], [2.144, 3.032, 3.203], [2.15, 4.527, 1.111], [-0.001, -0.027, 5.265], [0.028, 1.446, 7.375], [2.148, 3.049, 7.406], [2.095, 4.588, 5.249], [-0.001, 6.119, 1.116], [-0.003, 7.704, 3.277], [2.137, 9.138, 3.186], [2.152, 10.679, 1.13], [0.01, 6.097, 5.293], [-0.022, 7.595, 7.384], [2.133, 9.184, 7.405], [2.115, 10.724, 5.213], [4.323, -0.008, 1.101], [4.321, 1.642, 3.186], [6.499, 3.026, 3.207], [6.486, 4.531, 1.12], [4.327, -0.022, 5.259], [4.308, 1.508, 7.42], [6.507, 3.031, 7.401], [6.548, 4.602, 5.235], [4.317, 6.087, 1.091], [4.317, 7.766, 3.18], [6.495, 9.145, 3.197], [6.483, 10.667, 1.124], [4.318, 6.081, 5.267], [4.325, 7.653, 7.422], [6.491, 9.187, 7.417], [6.529, 10.711, 5.242]]}}, "second_layer": {"material": "GaSb", "cell": "four atoms", "unstrained_a_by_Vegards_law_A": 6.109, "mean_strain_in_plane_percent": 0.0, "strain_along_growth_axis_percent": 0.0, "mean_tensile_stress_in_plane_GPa": -0.1, "mean_bond_lengths_A": {"Ga–Sb": 2.645}, "band_gap_eV": {"HSE06": 0.815, "HSE06 with spin–orbit coupling": 0.593}, "HSE06_valleys_above_conduction_edge_eV": {"Γ": [-0.0], "L": [0.19, 0.19, 0.19, 0.19], "Δ": [0.55, 0.55, 0.55], "X": [0.6, 0.6, 0.6]}, "r2SCAN_splitting_of_top_two_valence_bands_eV": 0.0, "structure_before_relaxing": {"cell_A": [[4.32, 0.0, 0.0], [0.0, 6.109, 0.0], [0.0, 0.0, 4.32]], "symbols": ["Ga", "Sb", "Ga", "Sb"], "positions_A": [[0.0, 0.0, 1.08], [0.0, 1.527, 3.24], [2.16, 3.054, 3.24], [2.16, 4.582, 1.08]]}, "structure_after_relaxing": {"cell_A": [[4.32, 0.0, 0.0], [0.0, 6.109, 0.0], [0.0, 0.0, 4.32]], "symbols": ["Ga", "Sb", "Ga", "Sb"], "positions_A": [[0.0, 0.0, 1.08], [0.0, 1.527, 3.24], [2.16, 3.054, 3.24], [2.16, 4.582, 1.08]]}}, "superlattice_before_relaxing": {"cell_A": [[8.639, 0.0, 0.0], [0.0, 12.218, 0.0], [0.0, 0.0, 34.258]], "symbols": ["Cd", "Se", "Mg", "Se", "Mg", "Se", "Cd", "Se", "Hg", "Se", "Mg", "Se", "Mg", "Se", "Hg", "Se", "Cd", "Se", "Mg", "Se", "Cd", "Se", "Hg", "Se", "Hg", "Se", "Mg", "Se", "Hg", "Se", "Cd", "Se", "Cd", "Se", "Mg", "Se", "Mg", "Se", "Cd", "Se", "Hg", "Se", "Mg", "Se", "Mg", "Se", "Hg", "Se", "Cd", "Se", "Mg", "Se", "Cd", "Se", "Hg", "Se", "Hg", "Se", "Mg", "Se", "Hg", "Se", "Cd", "Se", "Ga", "Sb", "Ga", "Sb", "Ga", "Sb", "Ga", "Sb", "Ga", "Sb", "Ga", "Sb", "Ga", "Sb", "Ga", "Sb", "Ga", "Sb", "Ga", "Sb", "Ga", "Sb", "Ga", "Sb", "Ga", "Sb", "Ga", "Sb", "Ga", "Sb", "Ga", "Sb", "Ga", "Sb", "Ga", "Sb", "Ga", "Sb", "Ga", "Sb", "Ga", "Sb", "Ga", "Sb", "Ga", "Sb", "Ga", "Sb", "Ga", "Sb", "Ga", "Sb", "Ga", "Sb", "Ga", "Sb", "Ga", "Sb", "Ga", "Sb", "Ga", "Sb", "Ga", "Sb"], "positions_A": [[8.633, 0.007, 1.104], [0.001, 1.582, 3.247], [2.144, 3.032, 3.203], [2.15, 4.527, 1.111], [8.638, 12.191, 5.265], [0.028, 1.446, 7.375], [2.148, 3.049, 7.406], [2.095, 4.588, 5.249], [8.638, 6.119, 1.116], [8.636, 7.704, 3.277], [2.137, 9.138, 3.186], [2.152, 10.679, 1.13], [0.01, 6.097, 5.293], [8.617, 7.595, 7.384], [2.133, 9.184, 7.405], [2.115, 10.724, 5.213], [4.323, 12.21, 1.101], [4.321, 1.642, 3.186], [6.499, 3.026, 3.207], [6.486, 4.531, 1.12], [4.327, 12.196, 5.259], [4.308, 1.508, 7.42], [6.507, 3.031, 7.401], [6.548, 4.602, 5.235], [4.317, 6.087, 1.091], [4.317, 7.766, 3.18], [6.495, 9.145, 3.197], [6.483, 10.667, 1.124], [4.318, 6.081, 5.267], [4.325, 7.653, 7.422], [6.491, 9.187, 7.417], [6.529, 10.711, 5.242], [8.633, 0.007, 9.594], [0.001, 1.582, 11.737], [2.144, 3.032, 11.692], [2.15, 4.527, 9.601], [8.638, 12.191, 13.755], [0.028, 1.446, 15.865], [2.148, 3.049, 15.896], [2.095, 4.588, 13.739], [8.638, 6.119, 9.605], [8.636, 7.704, 11.767], [2.137, 9.138, 11.676], [2.152, 10.679, 9.62], [0.01, 6.097, 13.782], [8.617, 7.595, 15.874], [2.133, 9.184, 15.894], [2.115, 10.724, 13.702], [4.323, 12.21, 9.591], [4.321, 1.642, 11.676], [6.499, 3.026, 11.696], [6.486, 4.531, 9.609], [4.327, 12.196, 13.749], [4.308, 1.508, 15.909], [6.507, 3.031, 15.891], [6.548, 4.602, 13.725], [4.317, 6.087, 9.58], [4.317, 7.766, 11.67], [6.495, 9.145, 11.687], [6.483, 10.667, 9.613], [4.318, 6.081, 13.756], [4.325, 7.653, 15.912], [6.491, 9.187, 15.906], [6.529, 10.711, 13.732], [0.0, -0.0, 18.059], [0.0, 1.527, 20.219], [2.16, 3.054, 20.219], [2.16, 4.582, 18.059], [0.0, -0.0, 22.379], [0.0, 1.527, 24.539], [2.16, 3.054, 24.539], [2.16, 4.582, 22.379], [0.0, -0.0, 26.699], [0.0, 1.527, 28.858], [2.16, 3.054, 28.858], [2.16, 4.582, 26.699], [0.0, -0.0, 31.018], [0.0, 1.527, 33.178], [2.16, 3.054, 33.178], [2.16, 4.582, 31.018], [0.0, 6.109, 18.059], [0.0, 7.636, 20.219], [2.16, 9.164, 20.219], [2.16, 10.691, 18.059], [0.0, 6.109, 22.379], [0.0, 7.636, 24.539], [2.16, 9.164, 24.539], [2.16, 10.691, 22.379], [0.0, 6.109, 26.699], [0.0, 7.636, 28.858], [2.16, 9.164, 28.858], [2.16, 10.691, 26.699], [0.0, 6.109, 31.018], [0.0, 7.636, 33.178], [2.16, 9.164, 33.178], [2.16, 10.691, 31.018], [4.32, -0.0, 18.059], [4.32, 1.527, 20.219], [6.48, 3.054, 20.219], [6.48, 4.582, 18.059], [4.32, -0.0, 22.379], [4.32, 1.527, 24.539], [6.48, 3.054, 24.539], [6.48, 4.582, 22.379], [4.32, -0.0, 26.699], [4.32, 1.527, 28.858], [6.48, 3.054, 28.858], [6.48, 4.582, 26.699], [4.32, -0.0, 31.018], [4.32, 1.527, 33.178], [6.48, 3.054, 33.178], [6.48, 4.582, 31.018], [4.32, 6.109, 18.059], [4.32, 7.636, 20.219], [6.48, 9.164, 20.219], [6.48, 10.691, 18.059], [4.32, 6.109, 22.379], [4.32, 7.636, 24.539], [6.48, 9.164, 24.539], [6.48, 10.691, 22.379], [4.32, 6.109, 26.699], [4.32, 7.636, 28.858], [6.48, 9.164, 28.858], [6.48, 10.691, 26.699], [4.32, 6.109, 31.018], [4.32, 7.636, 33.178], [6.48, 9.164, 33.178], [6.48, 10.691, 31.018]]}, "superlattice_after_relaxing": {"cell_A": [[8.639, 0.0, 0.0], [0.0, 12.218, 0.0], [0.0, 0.0, 34.258]], "symbols": ["Cd", "Se", "Mg", "Se", "Mg", "Se", "Cd", "Se", "Hg", "Se", "Mg", "Se", "Mg", "Se", "Hg", "Se", "Cd", "Se", "Mg", "Se", "Cd", "Se", "Hg", "Se", "Hg", "Se", "Mg", "Se", "Hg", "Se", "Cd", "Se", "Cd", "Se", "Mg", "Se", "Mg", "Se", "Cd", "Se", "Hg", "Se", "Mg", "Se", "Mg", "Se", "Hg", "Se", "Cd", "Se", "Mg", "Se", "Cd", "Se", "Hg", "Se", "Hg", "Se", "Mg", "Se", "Hg", "Se", "Cd", "Se", "Ga", "Sb", "Ga", "Sb", "Ga", "Sb", "Ga", "Sb", "Ga", "Sb", "Ga", "Sb", "Ga", "Sb", "Ga", "Sb", "Ga", "Sb", "Ga", "Sb", "Ga", "Sb", "Ga", "Sb", "Ga", "Sb", "Ga", "Sb", "Ga", "Sb", "Ga", "Sb", "Ga", "Sb", "Ga", "Sb", "Ga", "Sb", "Ga", "Sb", "Ga", "Sb", "Ga", "Sb", "Ga", "Sb", "Ga", "Sb", "Ga", "Sb", "Ga", "Sb", "Ga", "Sb", "Ga", "Sb", "Ga", "Sb", "Ga", "Sb", "Ga", "Sb", "Ga", "Sb"], "positions_A": [[8.639, -0.095, 1.076], [-0.001, 1.386, 3.294], [2.146, 2.82, 3.176], [2.155, 4.384, 1.094], [8.633, 12.002, 5.303], [0.031, 1.242, 7.405], [2.151, 2.854, 7.38], [2.092, 4.381, 5.214], [8.638, 6.095, 0.94], [8.638, 7.492, 3.304], [2.141, 8.899, 3.198], [2.154, 10.491, 1.11], [0.007, 5.892, 5.301], [8.618, 7.379, 7.393], [2.132, 8.98, 7.377], [2.102, 10.527, 5.184], [4.318, 12.11, 1.058], [4.318, 1.438, 3.228], [6.491, 2.815, 3.172], [6.483, 4.384, 1.094], [4.323, 11.983, 5.297], [4.309, 1.305, 7.443], [6.509, 2.836, 7.371], [6.552, 4.391, 5.197], [4.32, 6.069, 0.896], [4.321, 7.556, 3.197], [6.498, 8.905, 3.202], [6.483, 10.492, 1.11], [4.321, 5.874, 5.276], [4.325, 7.444, 7.434], [6.494, 8.978, 7.384], [6.534, 10.512, 5.21], [8.639, -0.206, 9.624], [-0.002, 1.38, 11.762], [2.147, 2.813, 11.659], [2.155, 4.319, 9.586], [8.636, 11.993, 13.775], [-0.006, 1.313, 15.886], [2.146, 2.928, 15.914], [2.086, 4.383, 13.684], [8.637, 5.911, 9.626], [8.64, 7.509, 11.782], [2.145, 8.929, 11.667], [2.156, 10.459, 9.608], [0.006, 5.891, 13.777], [8.647, 7.43, 15.883], [2.124, 9.205, 16.061], [2.097, 10.521, 13.673], [4.322, 12.002, 9.614], [4.319, 1.425, 11.709], [6.49, 2.807, 11.67], [6.483, 4.318, 9.595], [4.315, 11.963, 13.777], [4.338, 1.375, 15.917], [6.515, 3.081, 16.072], [6.565, 4.39, 13.677], [4.321, 5.895, 9.61], [4.322, 7.562, 11.711], [6.497, 8.937, 11.652], [6.485, 10.454, 9.589], [4.332, 5.837, 13.776], [4.298, 7.499, 15.925], [6.496, 9.042, 15.904], [6.536, 10.509, 13.68], [-0.035, 0.14, 18.049], [0.001, 1.734, 20.175], [2.162, 3.268, 20.234], [2.161, 4.71, 18.043], [-0.002, 0.196, 22.337], [0.0, 1.715, 24.513], [2.158, 3.245, 24.564], [2.159, 4.772, 22.402], [0.0, 0.191, 26.674], [-0.0, 1.72, 28.834], [2.159, 3.248, 28.901], [2.159, 4.771, 26.726], [0.0, 0.214, 30.998], [-0.0, 1.657, 33.186], [2.158, 3.167, 33.214], [2.161, 4.763, 31.081], [0.033, 6.251, 18.043], [-0.003, 7.84, 20.174], [2.163, 9.351, 20.28], [2.161, 10.899, 18.156], [0.001, 6.303, 22.337], [-0.001, 7.828, 24.509], [2.157, 9.356, 24.575], [2.159, 10.888, 22.421], [-0.0, 6.297, 26.665], [-0.0, 7.821, 28.829], [2.159, 9.35, 28.901], [2.159, 10.88, 26.734], [-0.0, 6.285, 30.974], [-0.0, 7.817, 33.112], [2.157, 9.327, 33.194], [2.16, 10.899, 31.055], [4.354, 0.148, 18.043], [4.316, 1.726, 20.182], [6.475, 3.247, 20.279], [6.476, 4.792, 18.152], [4.321, 0.194, 22.346], [4.319, 1.718, 24.516], [6.481, 3.242, 24.576], [6.48, 4.777, 22.424], [4.319, 0.189, 26.674], [4.319, 1.72, 28.831], [6.479, 3.247, 28.905], [6.48, 4.771, 26.733], [4.319, 0.215, 30.996], [4.319, 1.658, 33.181], [6.48, 3.166, 33.213], [6.478, 4.763, 31.082], [4.284, 6.261, 18.042], [4.324, 7.833, 20.185], [6.477, 9.375, 20.235], [6.478, 10.816, 18.043], [4.318, 6.301, 22.349], [4.32, 7.832, 24.512], [6.481, 9.358, 24.563], [6.48, 10.884, 22.4], [4.32, 6.296, 26.663], [4.32, 7.824, 28.82], [6.48, 9.351, 28.898], [6.48, 10.88, 26.727], [4.32, 6.288, 30.961], [4.319, 7.822, 33.096], [6.481, 9.327, 33.194], [6.48, 10.9, 31.054]]}, "run_times": ["r²SCAN+rVV10 relaxation of a strained layer in VASP, 2 runs (4 to 32 atoms): 118 to 2,756 s each on 16 vCPUs (AMD EPYC).", "r²SCAN and HSE06 levels of a strained layer in VASP, 2 runs (4 to 32 atoms): 167 to 2,224 s each on 16 vCPUs (AMD EPYC, Intel Xeon).", "r²SCAN levels of a strained layer, without and with spin–orbit coupling, in VASP, 2 runs (4 to 32 atoms): 142 to 793 s each on 16 vCPUs (AMD EPYC).", "r²SCAN relaxation of the superlattice in VASP (128 atoms): 4,212 s on 60 vCPUs (Intel Xeon)."]}